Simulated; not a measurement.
{"what": "The least recoil energy that knocks MoF₆S₂ off a surface, as in sputtering and in the ion step of plasma atomic layer etching", "surface": "a monolayer of MoS₂, then modified (added F: 8 in the cell, or 5.7 per nm²)", "kick": "It's given to the group MoF₆S₂, led by its Mo, along the outward normal. All its atoms get the same velocity, whereas a real collision usually hits one. Of a recoil of the Mo alone, only 35% would be the motion of the group as a whole, so its threshold could be quite different.", "series": "Other records change the material, its ending, the modifier, its coverage, the kicked atoms or the angle.", "method": "Born–Oppenheimer molecular dynamics in plane-wave PAW DFT, with r²SCAN in VASP, a cutoff of 400 eV and no dipole correction. It has Γ alone, Gaussian smearing of 0.08 eV, whose free energy it follows, and the PAW files F, Mo and S.", "search": "The kicked atoms are given one common velocity, and the rest start still, at 0 K. Velocity Verlet moves them on VASP's forces, with no thermostat and a time step that keeps each move under about 0.1 Å. As bonds stretch, the electrons are solved again from spin-polarised starts, and a lower state is taken. A trial near the threshold then goes back to about where that state became the lower. The energy that it still gains is added to the outward motion of the kicked atoms and their ligands. A trial ends once the leading atom has turned back, or has come clear, with whatever it carries, by 2.5 Å more than the covalent radii's sum and at least 4 Å, or by 0.8 Å less once it's over the whole slab and pulled by under 0.2 eV/Å. One that does neither in 1.6 ps or 700 steps, or that nears the slab's next image, counts as not leaving. One that is clear counts as leaving if it has energy to spare. That is its kinetic energy along the normal, less the binding that remains and the numerical drift of the total energy, of which a hot molecule, or one with atoms that weren't kicked, is charged only its rise's share. The binding comes from the slab and the fragment calculated apart, each neutral and as it stands. Kicks are tried until one that takes it off and one that doesn't lie within 6%. That assumes that a stronger kick never does less, which can fail where the atom runs into others or can take them with it. Where that seemed likely, a weaker kick was tried too.", "limits": "This is one site and one direction, and counts only the first flight. What leaves is taken to be neutral, and the electrons stay in their lowest state that was found. Their total spin is free to change, which a real flight may be too quick for, and would then cost more. There are no vibrations, which would spread the threshold, and no spin–orbit coupling, which would lower it for a heavy open-shell atom. It isn't the ion energy at which sputtering begins, since an ion passes on only part of its energy, and that has to be turned outwards.", "check_against_measurements": "Three thresholds in r²SCAN were checked against electron-beam damage. A threshold's largest part is the energy to free an atom, which was checked by 24 elements' cohesive energies, without zero-point or spin–orbit terms. In r²SCAN those are a mean of 0.36 eV (6%) off, and the differences between elements 0.51 eV (25%), of which 94% have the right sign. The three thresholds meet the marks that were set beforehand, and those differences miss theirs, of 20%. Neither check has a surface of this sort, so it's unchecked.", "slab": "Mo₁₆F₈S₃₂, over 140 Å². The sheet has the bulk crystal's lattice, and hangs free. The modified layer is the lowest, in r²SCAN+rVV10 in our DFT code, of those that learned potentials proposed after 13,491 trial structures. A plasma leaves a layer that is less ordered, and often thicker. Its lattice is r²SCAN+rVV10's, from our DFT code. Its free atoms were relaxed in r²SCAN in VASP, to a largest force of 0.04 eV/Å.", "threshold_in_r²SCAN": {"eV": 0.548, "between_eV": [0.5219, 0.5506], "found": "where the spare energy vanishes, by interpolation", "the_Mo_leaves_just_above_it_as": "MoF₆S₂", "ratio_to_the_frozen_removal_energy": 0.68}, "the_kicked_atoms": {"about": "In r²SCAN, before the kick. Bonds are judged by distance, up to 1.25 times the covalent radii's sum, but none is counted between a compound's cations, and only one for an H on a non-metal. Bader's charges scatter by about 0.1 e between like atoms.", "kicked_mass_Da": 274.1, "depth_of_the_Mo_under_the_highest_atom_Å": 2.59, "bonds_to_the_rest_Å": {"Mo–S": [2.76]}, "bonds_within_the_group_Å": {"Mo–S": [2.68], "Mo–F": [1.87, 1.88, 1.88, 1.89, 1.89], "S–S": [1.87], "S–F": [1.65]}, "Bader_charges_e": {"the_kicked_Mo": 2.43, "the_whole_group": -0.28, "mean_of_the_atoms_that_hold_it": {"S": -0.53}}, "the_slab's_gap_on_these_k_points_eV": 0.32}, "frozen_removal_energy": {"about": "The energy to take the kicked atoms far away with every atom frozen, theirs and the slab's, as single points on the r²SCAN structure. The slab and the free atoms are each neutral, and each the lowest that a few starting spins led to. The other methods start from r²SCAN's electronic states, and only rVV10 has long-range dispersion. Nothing relaxes, so it's more than a desorption energy.", "eV": {"r²SCAN": 0.8, "r²SCAN+rVV10": 1.23, "PBEsol": 0.72, "RPBE": 0.05, "HSE06": 0.52}, "the_methods": "agree that it costs energy", "spread_eV": 1.19, "spread_%_of_r²SCAN's": 147.9, "moments_in_r²SCAN_μB": {"free MoF₆S₂": 0, "the slab that is left": 0.0}, "note": "HSE06's value counts from a spin-polarised run of the whole slab, which ended with no net moment, but 0.11 eV under the run without spin."}, "trials_in_r²SCAN": [{"kick_eV": 0.5219, "outcome": "MoF₆S₂ comes clear, but would fall back", "after_fs": 404, "steps_calculated": 125, "highest_rise_of_the_group's_centre_Å": 1.59, "kinetic_energy_along_the_normal_eV": 0.06, "binding_that_remains_eV": 0.09, "spare_eV": -0.01, "gained_by_changes_of_spin_state_eV": 0.01, "drift_of_the_total_energy_%_of_the_kick": -1.7}, {"kick_eV": 0.5506, "outcome": "MoF₆S₂ leaves", "after_fs": 371, "steps_calculated": 115, "highest_rise_of_the_group's_centre_Å": 1.6, "kinetic_energy_along_the_normal_eV": 0.1, "binding_that_remains_eV": 0.09, "spare_eV": 0.0, "gained_by_changes_of_spin_state_eV": 0.01, "drift_of_the_total_energy_%_of_the_kick": 0.9}, {"kick_eV": 0.606, "outcome": "MoF₆S₂ leaves", "after_fs": 338, "steps_calculated": 105, "highest_rise_of_the_group's_centre_Å": 1.61, "drift_of_the_total_energy_%_of_the_kick": -0.8}, {"kick_eV": 0.8538, "outcome": "MoF₆S₂ leaves", "after_fs": 240, "steps_calculated": 75, "highest_rise_of_the_group's_centre_Å": 1.58, "binding_that_remains_eV": 0.11, "spare_eV": 0.29, "gained_by_changes_of_spin_state_eV": 0.01, "drift_of_the_total_energy_%_of_the_kick": 6.0}, {"kick_eV": 1.423, "outcome": "MoF₆S₂ leaves", "after_fs": 175, "steps_calculated": 55, "highest_rise_of_the_group's_centre_Å": 1.6, "drift_of_the_total_energy_%_of_the_kick": 5.1}], "the_slowest_flight_that_left": {"about": "In r²SCAN, after the kick of 0.5506 eV. The rise, the kinetic energy and the pull are along the normal, for the centre of mass of the kicked atoms with any ligands that hung on them, less any that have broken away. Their moment is that within the PAW spheres, which hold only part of it.", "columns": ["fs", "rise_Å", "kinetic_energy_eV", "the_cell's_potential_energy_eV", "pull_back_eV_per_Å", "moment_μB"], "rows": [[86.5, 0.51, 0.4, 0.14, 0.4, 0.0], [191.11, 1.0, 0.24, 0.28, 0.32, 0.0], [338.22, 1.51, 0.12, 0.36, 0.29, 0.11]], "hardest_pull_eV_per_Å": 0.43, "at_a_rise_of_Å": 1.2, "as_MoF₆S₂_comes_clear": {"angle_from_the_normal_deg": 10, "kinetic_energy_of_its_sideways_motion_eV": 0.0, "kinetic_energy_of_its_rotation_and_vibration_eV": 0.02, "kinetic_energy_of_the_slab_eV": 0.06, "largest_move_of_an_atom_of_the_slab_Å": 0.24}}, "tests_of_the_method": {"The frozen removal energy in r²SCAN on a shifted 2×2 mesh": {"eV": 0.8, "difference_eV": 0.0, "difference_%": -0.4}}, "structure": {"about": "In Å, with atoms counted from 0.", "cell": [[12.693, 0.0, 0.0], [-6.346, 10.992, 0.0], [0.0, 0.0, 22.3]], "symbols": ["S", "S", "S", "S", "S", "S", "S", "S", "S", "S", "S", "S", "S", "S", "S", "S", "Mo", "Mo", "Mo", "Mo", "Mo", "Mo", "Mo", "Mo", "Mo", "Mo", "Mo", "Mo", "Mo", "Mo", "Mo", "Mo", "S", "S", "S", "S", "S", "S", "S", "S", "S", "S", "S", "S", "S", "S", "S", "S", "F", "F", "F", "F", "F", "F", "F", "F"], "positions": [[1.589, 0.943, 2.039], [0.016, 3.679, 2.027], [-1.617, 6.363, 1.961], [-3.189, 9.193, 1.993], [4.751, 0.903, 2.025], [3.156, 3.676, 2.029], [1.585, 6.471, 1.965], [-0.038, 9.152, 1.992], [7.932, 0.859, 2.061], [6.347, 3.632, 2.013], [4.792, 6.36, 1.958], [3.22, 9.146, 1.979], [11.115, 0.904, 2.017], [9.519, 3.634, 2.012], [7.935, 6.393, 1.97], [6.368, 9.192, 1.988], [-0.006, 1.845, 3.593], [-1.588, 4.575, 3.566], [-3.183, 7.324, 3.529], [-4.759, 10.081, 3.575], [3.18, 1.845, 3.599], [1.586, 4.646, 3.578], [-0.103, 7.389, 3.452], [-1.618, 10.069, 3.548], [6.358, 1.799, 3.581], [4.761, 4.575, 3.565], [3.277, 7.387, 3.448], [1.642, 11.541, 7.775], [9.505, 1.798, 3.576], [7.933, 4.572, 3.556], [6.358, 7.323, 3.526], [4.795, 10.068, 3.537], [1.584, 0.92, 5.144], [0.007, 3.707, 5.138], [-1.587, 6.436, 5.086], [-3.17, 9.145, 5.109], [4.774, 0.874, 5.143], [3.166, 3.709, 5.138], [1.588, 6.62, 5.012], [3.541, 11.15, 9.626], [7.931, 0.733, 5.018], [6.353, 3.657, 5.116], [4.761, 6.437, 5.083], [5.248, 11.314, 8.881], [11.095, 0.872, 5.13], [9.511, 3.654, 5.116], [7.932, 6.417, 5.104], [6.341, 9.145, 5.106], [2.862, 10.259, 7.113], [0.504, 13.022, 7.569], [3.435, 9.021, 4.749], [0.842, 11.381, 9.453], [-0.259, 9.023, 4.76], [0.385, 10.238, 7.256], [2.992, 12.827, 7.477], [3.156, 12.574, 10.363]], "held_atoms": [], "kicked_atoms": [27, 39, 43, 55, 48, 49, 51, 53, 54], "direction_of_the_kick": [0, 0, 1], "moves_of_over_0.2_Å_by_the_end_of_the_trial_at_0.5506_eV": {"S 8": [-0.01, 0.21, -0.13], "S 11": [-0.13, 0.07, 0.17], "Mo 22": [0.09, -0.05, 0.17], "Mo 26": [-0.1, -0.03, 0.18], "Mo 27": [0.09, 0.14, 1.56], "S 38": [0.0, -0.12, 0.2], "S 39": [-0.21, -0.02, 1.76], "S 43": [-0.12, 0.05, 2.04], "F 48": [0.11, 0.21, 1.53], "F 49": [0.27, 0.1, 1.05], "F 51": [-0.19, 0.32, 1.39], "F 53": [0.16, 0.22, 1.3], "F 54": [0.18, 0.04, 1.62], "F 55": [-0.32, -0.13, 1.9]}}, "run_times": ["r²SCAN relaxation in VASP (56 atoms): 963 s on 16 vCPUs (Intel Xeon).", "single point in VASP (r²SCAN), 10 runs (47 to 56 atoms): 161 to 537 s each on 16 vCPUs (AMD EPYC, Intel Xeon).", "single points of a free atom or molecule in VASP, in several spin states (r²SCAN), 7 runs (9 atoms): 174 to 284 s each on 16 vCPUs (AMD EPYC, Intel Xeon).", "a leg of a r²SCAN trajectory in VASP, 11 runs (56 atoms): 674 to 4,586 s each on 16 vCPUs (AMD EPYC, Intel Xeon).", "single points in VASP (r²SCAN, r²SCAN+rVV10, PBEsol, RPBE), 2 runs (47 to 56 atoms): 191 to 286 s each on 16 vCPUs (AMD EPYC, Intel Xeon).", "single points of a free atom or molecule in VASP, in several spin states (r²SCAN, r²SCAN+rVV10, PBEsol, RPBE) (9 atoms): 512 s on 16 vCPUs (AMD EPYC).", "r²SCAN single point in VASP, with Bader's charges by critic2 (56 atoms): 163 s on 16 vCPUs (AMD EPYC).", "single points in VASP (r²SCAN, HSE06), 2 runs (47 to 56 atoms): 639 to 1,458 s each on 16 vCPUs (AMD EPYC, Intel Xeon).", "single points of a free atom or molecule in VASP, in several spin states (r²SCAN, HSE06) (9 atoms): 614 s on 16 vCPUs (AMD EPYC)."]}